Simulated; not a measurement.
{"formula": "Ca2Zn4SnGe3", "space_group": "P-4m2", "property": "relaxed structure and formation energy", "method": {"name": "r²SCAN", "program": "dft", "known_error": "On alloys and other crystals with few anions or none in our tests, it missed measured formation enthalpies by 0.05 eV per atom and volumes by 1.5% on average. Its competing phases and elements may have used any of our builds. Put on one zero, their energies agreed within 0.13 meV per atom in nine of ten, but about one magnetic run in fifty ended in another state."}, "notes": ["A learned potential took the relaxation's first steps, and DFT finished it. No distortion of lower symmetry was looked for, except any that an order of spins or orbitals brings, so the crystal may be unstable against one.", "The values with spin–orbit coupling rest on a further run, with no atom moved. All the others leave it out.", "The hull is built from a list of measured and predicted phases of these elements, in the same method. Most of those were relaxed by a learned potential and then loosely by DFT, which in a few left the potential's cell as it was.", "The states at the Fermi level are averaged over about 0.1 eV.", "A label such as Zn1 counts that element's sites, in the structure's order.", "Our list of phases has no other structure of this formula, so none was compared.", "r²SCAN puts grey tin, the reference for Sn, about 0.1 eV per atom too far below white tin, the metal (against the real difference in Mehl et al., arXiv:2010.07168). So a metal's formation energy can be about 0.1 eV too high for each Sn atom, as our fit to measured intermetallics also finds, with a wide scatter. That changes its energy above the hull only where elemental Sn is a competing phase."], "structure": {"cell": {"a": 4.324, "c": 10.772}, "sites": [["Ca", "2g", 0, 0.5, 0.238], ["Zn", "1a", 0, 0, 0], ["Zn", "1b", 0.5, 0.5, 0], ["Zn", "2g", 0, 0.5, 0.6454], ["Sn", "1c", 0.5, 0.5, 0.5], ["Ge", "1d", 0, 0, 0.5], ["Ge", "2g", 0, 0.5, 0.8683]], "relaxed_in": "r²SCAN", "before_relaxation": {"source": "a calculated one from the Alexandria database", "space_group": "P-4m2", "cell": {"a": 4.376, "c": 10.883}, "sites": [["Ca", "2g", 0, 0.5, 0.2375], ["Zn", "1a", 0, 0, 0], ["Zn", "1b", 0.5, 0.5, 0], ["Zn", "2g", 0, 0.5, 0.6459], ["Sn", "1c", 0.5, 0.5, 0.5], ["Ge", "1d", 0, 0, 0.5], ["Ge", "2g", 0, 0.5, 0.8696]]}}, "values": {"formation_energy_eV_per_atom": -0.354, "energy_above_hull_meV_per_atom": 38, "cohesive_energy_eV_per_atom": 2.85, "band_gap_eV": 0.0, "states_at_fermi_level_per_eV_per_atom": 0.15, "unenhanced_sommerfeld_coefficient_mJ_per_K2_per_mol_of_atoms": 0.36, "density_g_per_cm3": 5.59, "volume_Å3_per_atom": 20.14, "magnetic_order": "none", "formation_energy_with_spin_orbit_eV_per_atom": -0.354, "band_gap_with_spin_orbit_eV": 0.0, "states_at_fermi_level_with_spin_orbit_per_eV_per_atom": 0.15, "dimensions_of_bonding": 3, "is_polar": false, "nearest_neighbours_Å": {"Zn–Ge": 2.4, "Zn–Sn": 2.67, "Ca–Ge": 3.26}, "neighbours": {"Ca": "6 Ge (4 at 3.26 and 2 at 3.56 Å), 8 Zn (4 at 3.31 and 4 at 3.35 Å) and 2 Sn at 3.56 Å [1 more Ge at 3.98 Å]", "Zn1 and Zn2": "4 Ge at 2.59 Å, 4 Zn at 3.06 Å and 4 Ca at 3.35 Å", "Zn3": "3 Ge (1 at 2.40 and 2 at 2.67 Å), 2 Sn at 2.67 Å and 4 Ca at 3.31 Å", "Sn": "4 Zn at 2.67 Å, 4 Ge at 3.06 Å and 4 Ca at 3.56 Å [distorted cuboctahedron]", "Ge1": "4 Zn at 2.67 Å, 4 Sn at 3.06 Å and 4 Ca at 3.56 Å [distorted cuboctahedron]", "Ge2": "5 Zn (1 at 2.40 and 4 at 2.59 Å) and 4 Ca at 3.26 Å"}, "lowest_mixture_of_other_formulas": [{"formula": "Ca2Zn6Ge3", "space_group": "P-62m", "share_of_atoms": 0.55, "formation_energy_eV_per_atom": -0.373, "structure_is_from": "OQMD"}, {"formula": "CaZnGe", "space_group": "P6_3/mmc", "share_of_atoms": 0.3, "formation_energy_eV_per_atom": -0.624, "structure_is_from": "the Materials Project"}, {"formula": "Sn", "share_of_atoms": 0.1}, {"formula": "Ge", "share_of_atoms": 0.05}], "energy_above_that_mixture_meV_per_atom": 38}, "notes_on_the_results": {"notes": ["The formation energy is relative to fcc Ca, hcp Zn, grey Sn and diamond Ge.", "No lower state came from starting with parallel spins.", "Its electrons could fill whole bands, but these overlap the next by at least 0.71 eV."]}, "run_times": {"relaxation_and_ground_state": ["The learned potential PET-MAD, first guess at the structure, which DFT may not use (10 atoms): 11 s on 4 vCPUs (AMD EPYC).", "r²SCAN single point, 5 runs (10 atoms): from 12 s (192 k-points, light settings) to 21 s (432 k-points) on 4 vCPUs (AMD EPYC), summing to 85 s.", "r²SCAN relaxation, 2 runs (10 atoms): 11 s (196 k-points, 5 steps) and 16 s (432 k-points, 4 steps) on 16 vCPUs (AMD EPYC).", "r²SCAN single point with band energies, 2 runs (10 atoms, 256 k-points): 16 s (bands at 121 k-points) and 22 s (bands at 356 k-points) on 16 vCPUs (AMD EPYC).", "r²SCAN single point with band energies, 2 runs (10 atoms, 256 k-points, bands at 14 k-points): 18 s each on 4 vCPUs (AMD EPYC).", "r²SCAN single point with density of states (10 atoms, 147 k-points, 1,176-point k-mesh for the density of states): 14 s on 16 vCPUs (AMD EPYC).", "r²SCAN+SOC single point with density of states (10 atoms, 147 k-points, 1,176-point k-mesh for the density of states): 45 s on 16 vCPUs (AMD EPYC).", "Together these used 42 vCPU-minutes."]}}